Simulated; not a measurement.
{"formula": "Na4OI2", "space_group": "I4/mmm", "property": "band gap", "method": {"name": "HSE06, without phonons or spin–orbit coupling, but for the values that name the coupling", "program": "dft", "known_error": "In our tests on 150 semiconductors to which it gave 1 to 4 eV, HSE06 missed the measured gap by 0.3 eV on average, and was up to about 1 eV too narrow in ionic ones."}, "notes": ["The change that spin–orbit coupling makes to the gap is from HSE06 made self-consistent with it.", "In our tests on 16 gaps under 4 eV, HSE06 with the coupling was 0.2 eV narrower than measured on average, and it can be 1 eV narrower in an ionic crystal."], "values": {"band_gap_eV": 3.66, "gap_type": "direct", "valence_top_at": "Γ", "conduction_bottom_at": "Γ", "least_direct_gap_eV": 3.66, "band_gap_with_spin_orbit_eV": 3.6, "least_direct_gap_with_spin_orbit_eV": 3.6}, "structure": {"cell": {"a": 4.642, "c": 15.936}, "sites": [["Na", "4c", 0, 0.5, 0], ["Na", "4e", 0, 0, 0.142], ["O", "2a", 0, 0, 0], ["I", "4e", 0, 0, 0.348]], "relaxed_in": "r²SCAN", "starting_structure": "a measured one from the Crystallography Open Database"}, "ground_state": {"method": "r²SCAN", "program": "dft", "energy_above_hull_meV_per_atom": 0, "band_gap_eV": 3.01, "band_gap_with_spin_orbit_eV": 2.98, "magnetic_order": "none"}, "run_times": {"this_property": ["HSE06 single point with band energies (7 atoms, 32 k-points, bands at 2 k-points): 13 s on 16 vCPUs (AMD EPYC).", "HSE06 single point (7 atoms, 32 k-points): 8 s on 16 vCPUs (AMD EPYC).", "HSE06+SOC single point (7 atoms, 32 k-points): 26 s on 16 vCPUs (AMD EPYC).", "Together these used 13 vCPU-minutes."]}}